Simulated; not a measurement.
{"step": "Mo(CH3C(O)CC(CH3)O)(acac)* → Mo(acac)* + CH3C(O)CC(CH3)O*", "abbreviations": {"acac": "acetylacetonate, C5H7O2"}, "face": "Mo(110)", "about": "Part of a network of reactions for the thermal atomic layer deposition of Mo on itself. The slab was cut from the crystal at rev-vdW-DF2's lattice (a = 3.149 Å), and is 6.7 Å thick, with its lowest 50% of atoms held. In rev-vdW-DF2's tests of this slab with Cl, CO and an adatom, a finer k-mesh than the energies' moved an energy of adsorption by up to 0.03 eV (1.5%), a wider cell (where the site was the same) by 0.02 eV (0.8%), and more held layers by 0.02 eV (0.9%), where the percentages are of those energies' mean size. ", "method": "Plane-wave PAW DFT in our DFT code. rev-vdW-DF2 made the structures and vibrations, from starts that learned potentials proposed, and r²SCAN+rVV10, optB88-vdW and RPBE are single points on those structures. optB88-vdW is close kin to rev-vdW-DF2, so their agreement shows little, and RPBE has no dispersion, so it binds large fragments too weakly. A star marks what is adsorbed. Each fragment is alone in its cell on a clean face, where a film that grows is crowded and rough. Energies are electronic, with no zero-point energy unless they say so. The slab is Mo100, with its lowest 50 atoms held, in a cell of 1.75 nm² by 25 Å, with a dipole correction. Its k-mesh is 2×2 shifted for structures and 3×3 for energies, which are extrapolated from a Gaussian smearing of 0.2 eV. Each energy had a search for lower electronic states. rev-vdW-DF2's also tested for a magnet, and the other methods have spin only where it found one. Wavenumbers are with the slab held still, so by the reduced mass the stretch of a bond to one of its atoms is too low, by up to about half where that atom is much the lighter. Reactants and products are each at their lowest found, and apart, from runs that aren't among those timed here. Atoms count as bonded within 1.22 times the sum of their covalent radii plus 0.1 Å, and hollows of different stacking aren't told apart.", "search": "The learned potential PET-MAD began 32 scans, and refined the lowest. Another learned potential climbed from 32 copies of the lowest tops. A second search began from a low pose of Mo(CH3C(O)CC(CH3)O)(acac)* that DFT had relaxed. DFT tried 2 of the lowest paths, and a lower one may exist. Moves between sites and conformers are taken to be faster than the step. One calculator jumped between all these structures, which is the likely cause of any warning on its trajectory's energy.", "known_errors": ["Against 15 barriers of small molecules on Ru, Rh, Ir and NiAl, derived from measurements (three are those of functionals that match molecular beams, one of them RPBE), the mean absolute error was 0.41 eV (46% of the mean size) in rev-vdW-DF2, 0.50 (55%) in r²SCAN+rVV10, 0.35 (39%) in optB88-vdW and 0.16 (18%) in RPBE. On average rev-vdW-DF2 put the 7 from the gas 0.56 eV (77%) too low, the 5 splittings on the surface 0.29 eV (31%) too low and the 3 recombinations 0.28 eV (22%) too high. In rev-vdW-DF2, 29 differences between them of over 0.2 eV (0.87 on average) were 58% off, and 86% had the right sign. So rev-vdW-DF2 missed our pass mark (0.2 eV and 25%, with differences under 50% off and 85% right in sign). RPBE met it. Trends between faces are barely tested. No measured case had a halogen, a precursor or a large ligand, or was on Mo or a silicide.", "In all 26 whole reactions that were checked against tabulated enthalpies (of metal halides, carbonyls and RuO₄), all four methods put the way from the gaseous precursor to the film too far uphill, by a mean 1.6 to 1.9 eV a molecule (47% to 57% of the mean size). Their spread doesn't show this error, and how it's shared among the steps is unknown.", "A random 162 steps were searched again on PET-MAD alone, about three times as hard and from another seed. In rev-vdW-DF2 its top was over 0.1 eV lower (about 14% of a typical barrier) in 24, and that much higher in 11. Only 10 of the lower ones were converged saddles that lead to the products, and those were at most 0.5 eV lower.", "As a test of the program alone, VASP made r²SCAN+rVV10 single points on the same structures for 1099 steps of smaller fragments without spin. Its barriers differed from our DFT code's by a mean 0.004 eV (0.6% of their mean size), and by at most 0.03."], "outcome": "The top is a saddle that was converged on DFT's forces, with a negative curvature along its mode. DFT relaxations from its two sides gave the structures before and after it. Those could stop at 0.05 eV/Å, so either may be a shelf and no true minimum. It's the highest point of a path of several stages, not all of which DFT followed.", "top_above_the_reactants_eV": {"rev-vdW-DF2": 1.7, "r²SCAN+rVV10": 1.79, "optB88-vdW": 1.67, "RPBE": 1.63, "range": "0.16 eV, 9% of their mean size (0.12 eV without RPBE)"}, "reaction_energy_eV": {"rev-vdW-DF2": 0.39, "r²SCAN+rVV10": 0.46, "optB88-vdW": 0.27, "RPBE": -0.14, "range": "0.60 eV, 190% of their mean size (0.19 eV without RPBE)", "signs": "differ, but only by RPBE's"}, "rates": {"about": "By transition-state theory, at kT/h over the highest in free energy of the top and the two sides, with no tunnelling, diffusion or count of equivalent paths. Where two fragments meet, a constant is per site, and is to be multiplied by both coverages. The adsorbate's atoms vibrate harmonically on a rigid slab, with imaginary modes and those under 50 cm⁻¹ raised to that, which understates the entropy of what is loosely bound.", "°C": [200, 300, 400], "forward": {"rev-vdW-DF2_zero_point_change_to_the_top_eV": -0.07, "rev-vdW-DF2_prefactor_over_the_top_at_300_°C_per_s": "1.7e+13", "log10_rate_constant_per_s": {"rev-vdW-DF2": [-4.2, -1.1, 1.1], "r²SCAN+rVV10": [-5.2, -1.9, 0.4], "optB88-vdW": [-3.9, -0.9, 1.3], "RPBE": [-3.4, -0.5, 1.6], "range": [1.8, 1.4, 1.2], "range_without_RPBE": [1.3, 1.0, 0.9]}}, "backward": {"rev-vdW-DF2_zero_point_change_to_the_top_eV": -0.07, "rev-vdW-DF2_prefactor_over_the_top_at_300_°C_per_s": "7.9e+11", "log10_rate_constant_per_s": {"rev-vdW-DF2": [-1.3, 1.0, 2.6], "r²SCAN+rVV10": [-1.6, 0.8, 2.4], "optB88-vdW": [-2.4, 0.1, 1.9], "RPBE": [-6.2, -3.1, -0.8], "range": [4.9, 4.1, 3.4], "range_without_RPBE": [1.1, 0.9, 0.7]}}}, "in_rev-vdW-DF2": {"apart": {"Mo(CH3C(O)CC(CH3)O)(acac)*": "Mo to 4 Mo; C to 1 Mo (×5); H to 1 Mo; C to 2 Mo (×2); O to 1 Mo (×3); O to 2 Mo", "Mo(acac)*": "Mo to 4 Mo; C to 1 Mo (×2); O to 2 Mo; C to 2 Mo", "CH3C(O)CC(CH3)O*": "C to 1 Mo (×2); O to 2 Mo (×2); C to 2 Mo"}, "along_the_path": {"before": {"eV_against_the_top_on_the_structures_mesh": -0.82, "parting_Mo1–O28_Å": 1.97, "bonded": "Mo to 4 Mo; C to 1 Mo (×4); H to 1 Mo (×2); C to 2 Mo (×2); O to 1 Mo (×3); O to 2 Mo; C to 3 Mo"}, "top": {"eV_against_the_top_on_the_structures_mesh": 0.0, "parting_Mo1–O28_Å": 2.73, "bonded": "Mo to 4 Mo; C to 1 Mo (×4); H to 1 Mo; C to 2 Mo (×2); O to 1 Mo (×2); O to 2 Mo (×2); C to 3 Mo"}, "after": {"eV_against_the_top_on_the_structures_mesh": -0.1, "parting_Mo1–O28_Å": 3.32, "bonded": "Mo to 4 Mo; C to 1 Mo (×4); H to 1 Mo (×2); C to 2 Mo (×2); O to 1 Mo (×2); O to 2 Mo; C to 3 Mo; O to 3 Mo"}}, "at_the_top": {"bonds_to_the_slab_Å": {"Mo1–Mo(s)": [2.47, 2.53, 2.54, 3.15], "C2–Mo(s)": [2.6], "H5–Mo(s)": [2.06], "C6–Mo(s)": [2.5, 2.6], "O7–Mo(s)": [2.15], "C8–Mo(s)": [2.27], "C10–Mo(s)": [2.51], "O15–Mo(s)": [2.13], "C20–Mo(s)": [2.24, 2.66], "O21–Mo(s)": [2.06, 2.2], "C22–Mo(s)": [2.16, 2.37, 2.37], "C23–Mo(s)": [2.23], "O28–Mo(s)": [2.23, 2.32]}, "own_bonds_Å": {"C2–H5": 1.15, "C2–C6": 1.51, "Mo1–O7": 2.12, "C6–O7": 1.4, "C6–C8": 1.45, "C8–C10": 1.42, "C10–C11": 1.5, "Mo1–O15": 2.14, "C10–O15": 1.38, "C16–C20": 1.5, "C20–O21": 1.46, "C20–C22": 1.46, "C22–C23": 1.42, "C23–C24": 1.5, "C23–O28": 1.39}, "bader_charge_e": -2.86, "bader_charges_e": {"Mo1": 0.7, "C2": -0.04, "C6": 0.29, "O7": -1.09, "C8": -0.16, "C10": 0.38, "C11": -0.01, "O15": -1.1, "C16": 0.04, "C20": 0.2, "O21": -1.03, "C22": -0.52, "C23": 0.35, "C24": 0.04, "O28": -1.09}, "work_function_eV": {"clean": 4.84, "with_it": 3.88}, "d_band_centre_of_the_bonded_atoms_when_clean_eV": -0.2, "largest_move_of_a_slab_atom_Å": 0.18, "wavenumbers_cm-1": "90i 78 87 109 116 131 134 161 169 190 195 199 199 219 228 237 247 255 257 261 277 283 293 311 342 355 361 403 428 435 440 521 532 536 558 571 616 684 738 771 805 829 877 925 966 986 991 993 1001 1029 1045 1046 1125 1142 1187 1201 1245 1300 1324 1337 1347 1365 1374 1375 1405 1422 1423 1423 1429 1476 1512 2313 2555 2900 2909 2931 2955 2983 2991 3018 3028 3037 3038 3059", "structure_Å": "Mo1 0.00 0.00 1.90; C2 4.33 -0.83 2.68; H3 5.12 -0.21 3.13; H4 3.94 -1.55 3.42; H5 4.90 -1.53 1.96; C6 3.19 -0.02 2.13; O7 1.97 -0.69 2.24; C8 3.25 1.41 2.40; H9 4.16 1.80 2.86; C10 2.18 2.33 2.24; C11 2.32 3.73 2.78; H12 1.71 3.83 3.69; H13 1.88 4.53 2.11; H14 3.37 3.98 2.99; O15 0.85 1.94 2.20; C16 -4.49 2.53 3.32; H17 -5.40 1.94 3.48; H18 -4.77 3.59 3.31; H19 -3.79 2.36 4.16; C20 -3.84 2.17 2.01; O21 -2.71 3.05 1.70; C22 -3.32 0.85 1.65; C23 -3.39 -0.44 2.25; C24 -4.11 -0.86 3.49; H25 -5.07 -0.34 3.59; H26 -3.50 -0.63 4.39; H27 -4.29 -1.94 3.47; O28 -2.40 -1.30 1.82; Mo(s) -1.20 -0.98 -0.03; Mo(s) -2.01 1.67 0.14; Mo(s) 1.54 -1.00 0.16; Mo(s) 0.60 1.69 0.10; Mo(s) 4.31 -0.91 0.08; Mo(s) 3.39 1.65 0.15; Mo(s) -4.90 1.70 0.10; Mo(s) -3.11 4.25 0.07; Mo(s) -3.92 -0.87 0.12"}}, "notes": ["Whatever has over nine atoms other than H is in a wider cell than the rest. Each energy is taken against its own cell's clean slab."], "run_times": ["a search for a fragment's poses with the learned potential PET-MAD (128 atoms): 1,804 s on 16 vCPUs (Intel Xeon).", "a search for a step's saddles with the learned potential PET-MAD, 2 runs (128 atoms): 2,628 to 7,136 s each on 16 vCPUs (AMD EPYC, Intel Xeon).", "rev-vdW-DF2 search for a saddle and its ends in our DFT code, with the learned potential PET-MAD choosing the steps, 3 runs (128 atoms): 2,704 to 18,340 s each on 16 vCPUs (AMD EPYC, Intel Xeon).", "rev-vdW-DF2 relaxation of a slab in our DFT code (100 atoms): 112 s on 16 vCPUs (AMD EPYC).", "rev-vdW-DF2 single point on a slab in our DFT code, with a search for lower electronic states, 3 runs (100 to 128 atoms): 64 to 725 s each on 16 vCPUs (AMD EPYC).", "r²SCAN+rVV10 single point on a slab in our DFT code, with a search for lower electronic states, 2 runs (100 to 128 atoms): 253 to 1,104 s each on 16 vCPUs (AMD EPYC, Intel Xeon).", "optB88-vdW single point on a slab in our DFT code, with a search for lower electronic states, 2 runs (100 to 128 atoms): 78 to 120 s each on 16 vCPUs (AMD EPYC).", "RPBE single point on a slab in our DFT code, with a search for lower electronic states, 2 runs (100 to 128 atoms): 63 to 208 s each on 16 vCPUs (AMD EPYC).", "searches for saddles and their ends with a learned potential, and not DFT (128 atoms): 21 s on one shared H100.", "rev-vdW-DF2 force constants of an adsorbate by finite differences in our DFT code, 5 runs (128 atoms): 1,204 to 2,524 s each on 16 vCPUs (AMD EPYC, Intel Xeon)."]}